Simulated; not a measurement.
{"formula": "Sc2O3", "space_group": "Ia-3", "property": "Seebeck coefficient against doping and temperature", "of": {"carriers": "electrons"}, "method": {"name": "Boltzmann equation at a constant relaxation time, on r²SCAN's bands with spin–orbit coupling", "program": "Our DFT code and BoltzTraP2 26.3.1", "known_error": "In our only tests with gaps over 1 eV in r²SCAN, on three oxides and TiCoSb, whose gaps reach 2.2 eV, it fell short of all 14 measured coefficients, typically by a third."}, "notes": ["BoltzTraP2 interpolated the bands from 46 k-points that symmetry leaves distinct, and misses further points near the edges by about 3 meV.", "Each mass is that of one parabolic band with as many electrons and the same conductivity or Seebeck coefficient.", "While one sign of carrier conducts, the coefficient depends on how the relaxation time changes with energy, and not on its length. The second set of values has scattering in proportion to the density of states, which in doped crystals missed measurements by more, nearly always falling short, and sometimes had the wrong sign.", "The highest power factor is sought among the dopings of 10¹⁷ to 10²¹ per cm³ that give the coefficient the carriers' own sign, and leave the Fermi level within 0.5 eV of the gap.", "Doping only moves the Fermi level in the static crystal's bands, which is crude at 10²¹ per cm³. Phonon drag and polarons are left out, and whether the crystal can be so doped or so heated isn't calculated.", "The remaining notes are on the crystal's structure and ground state.", "The gap in r²SCAN is typically 20 to 30% too narrow, by our tests."], "caution": "The crystal's structure or ground state is in some doubt; see the notes after the results.", "structure": {"cell": {"a": 9.836}, "sites": [["Sc", "8a", 0, 0, 0], ["Sc", "24d", 0.2859, 0, 0.25], ["O", "48e", 0.0955, 0.1415, 0.6311]], "relaxed_in": "r²SCAN", "starting_structure": "a measured one from the Crystallography Open Database"}, "values": {"net_doping_per_cm3": [1e+18, 1e+19, 1e+20, 1e+21], "seebeck_coefficient_microvolt_per_K": {"300 K": [-510, -314, -136, -37], "600 K": [-600, -403, -212, -65], "900 K": [-654, -456, -262, -94]}, "seebeck_coefficient_with_scattering_by_density_of_states_microvolt_per_K": {"300 K": [-460, -266, -100, -10], "600 K": [-549, -352, -165, -17], "900 K": [-599, -401, -208, -36]}, "conductivity_over_relaxation_time_1e18_per_ohm_m_s": {"300 K": [0.024, 0.24, 2.4, 21], "600 K": [0.023, 0.23, 2.3, 19], "900 K": [0.021, 0.21, 2.0, 15]}, "fermi_level_above_the_conduction_band_bottom_eV": {"300 K": [-0.09, -0.03, 0.06, 0.29], "600 K": [-0.23, -0.11, 0.02, 0.27], "900 K": [-0.4, -0.22, -0.03, 0.23]}, "conductivity_mass_in_electron_masses": {"300 K": [1.2, 1.2, 1.2, 1.3], "600 K": [1.2, 1.2, 1.2, 1.5], "900 K": [1.4, 1.4, 1.4, 1.8]}, "seebeck_mass_in_electron_masses": {"300 K": [1.1, 1.1, 1.1, 1.2], "600 K": [1.1, 1.1, 1.1, 1.1], "900 K": [1.2, 1.2, 1.2, 1.1]}, "highest_power_factor_over_relaxation_time_1e10_W_per_m_K2_s": {"300 K": 4.4, "600 K": 12, "900 K": 18}, "doping_at_that_power_factor_per_cm3": {"300 K": 1e+20, "600 K": 3e+20, "900 K": 4e+20}, "seebeck_coefficient_at_that_power_factor_microvolt_per_K": {"300 K": -136, "600 K": -140, "900 K": -161}, "gap_of_these_bands_eV": 4.43}, "ground_state": {"method": "r²SCAN", "program": "our DFT code", "energy_above_hull_meV_per_atom": 0, "magnetic_order": "none"}, "notes_on_the_results": {"notes": ["The bands have a gap of 4.43 eV, against a gap of 4.44 eV without spin–orbit coupling.", "Within 0.3 eV of their bottom, the conduction bands have minima at Γ (one valley).", "The remaining notes are on the crystal's structure and ground state.", "Only estimates put some other structures of this formula higher, so one may still be lower. They rest partly on a stored DFT result in ABINIT's r²SCAN, shifted by a fit to the scale of our DFT code's r²SCAN, and partly on a structure that a learned potential relaxed, and DFT didn't."]}, "run_times": {"this_property": ["Our DFT code, r²SCAN+SOC single point with band energies, 3 runs (40 atoms, 3×3×3 k-mesh): from 1.8 min (bands at 11 k-points) to 20 min (bands at 52 k-points) on 16 vCPUs, summing to 27 min.", "BoltzTraP2, band interpolation and Boltzmann transport (40 atoms, 40 bands, 46 irreducible k-points): 9 s on 4 vCPUs (Intel Xeon).", "BoltzTraP2, band interpolation and search for valleys (40 atoms, 40 bands, 46 irreducible k-points): 2 s on 4 vCPUs (Intel Xeon).", "Together these used 7.1 vCPU-hours."]}}